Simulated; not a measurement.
{"formula": "Li2BaSiO4", "space_group": "P6_3cm", "property": "Bader charges", "method": {"name": "r²SCAN, with Bader's analysis of the density", "program": "our DFT code", "known_error": "In our tests on over 100 crystals, our DFT code's and VASP's mean charges of an element differed by 0.01 e in the median, and by about 0.3 e at most, in perchlorates, where our DFT code's match a calculation with all the electrons."}, "notes": ["Sites are numbered by element in the order of the structure's list, and are given only where an element's atoms differ by 0.05 e or more.", "A Bader charge is not an oxidation state: in a salt it's usually smaller, and in an alloy it also counts how the atoms share the space.", "Our own script averages the atoms' charges, and gives any maximum of the density on a bond between two like atoms of a non-metal or metalloid to those atoms.", "The remaining notes are on the crystal's structure and ground state.", "The gap in r²SCAN is typically 20 to 30% too narrow, by our tests."], "structure": {"cell": {"a": 8.101, "c": 10.581}, "sites": [["Li", "6c", 0.2262, 0, 0], ["Li", "6c", 0.2671, 0, 0.3615], ["Ba", "6c", 0.4265, 0, 0.6486], ["Si", "2a", 0, 0, 0.2327], ["Si", "4b", "1/3", "2/3", 0.4022], ["O", "2a", 0, 0, 0.391], ["O", "4b", "1/3", "2/3", 0.2481], ["O", "6c", 0.1926, 0, 0.1859], ["O", "12d", 0.2241, 0.4462, 0.9529]], "relaxed_in": "r²SCAN", "starting_structure": "a measured one from the Crystallography Open Database"}, "values": {"mean_charges_e": {"Li": 0.89, "Ba": 1.62, "Si": 3.29, "O": -1.67}, "charges_of_unlike_sites_e": {"O1": -1.72, "O2": -1.63, "O3": -1.68, "O4": -1.68}, "mean_basin_volumes_Å3": {"Li": 3.0, "Ba": 24.0, "Si": 2.8, "O": 16.8}}, "ground_state": {"method": "r²SCAN", "program": "our DFT code", "energy_above_hull_meV_per_atom": 0, "magnetic_order": "none"}, "run_times": {"this_property": ["Our DFT code, r²SCAN single point with Bader charges (48 atoms, 100 k-points): 29 s on 16 vCPUs (AMD EPYC)."]}}